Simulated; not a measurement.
{"material": "amorphous SiO₂/largely crystalline HfO₂ with an oxide layer of 50% Ga and 50% Mo", "family": "dipole layers between amorphous silica and largely crystalline hafnia", "design": {"dopant": "Ga", "codopant": "Mo", "share": 50}, "added_cations_1e14_per_cm2": {"Ga": 3.63, "Mo": 3.63}, "method": "Learned potentials made this structure. NEP89 quenched the two films, and PET-MAD relaxed them, and then, with every mass set to 25 u, melted the middle of the stack at 5000 K, held it at 3200 K for 4.5 ps, cooled it to 1400 K in 9 ps and then to 100 K, and relaxed it. r²SCAN at 500 eV (PAW, Γ point, dipole correction) then relaxed it for up to 12 steps, towards 0.12 eV/Å. Atoms tagged 0 stayed where the potentials put them, and those tagged 2 moved as one body. The undoped stacks' and crystalline oxides' values were calculated beforehand in the DFT code, with the same PAW files. A threshold shift is the vacuum step of a blank, which is the same stack with a layer of HfO₂, less this stack's.", "check_against_measurements": "This method missed its check: for six elements, differences between mean shifts were 0.32 V off, where 0.25 was allowed and predicting no change gives 0.44. That supports a large change's direction, and not its size. The other quantities are unchecked. No measured shift was compared for Ga. No measured shift was compared for Mo.", "limits": "There is no silicon channel, gate metal or fixed charge, and the layer was put at the interface by hand. The potentials have no explicit long-range electrostatics. PET-MAD's energies favour large dipoles more than r²SCAN's do, so it probably exaggerates differences between layers. The slab's free faces can set its gap. The melt's height is fixed by an assumed volume for each oxide, which the added thickness mostly repeats.", "note": "This is one small glass. Its step scatters from glass to glass by 0.6 to 1.2 V, depending on the layer, so only the mean of many is a prediction. A state's shares are as the DFT code divides it among the atoms, and another division would give other shares.", "zero_of_the_shifts": "The blank only adds HfO₂ to HfO₂, which should shift nothing, yet its vacuum step lies 0.26 ± 0.05 V from that of the stack with no layer, for an unknown cause. So the zero of these shifts is unsure by about that much, and those from the blank were mostly more negative than the measured ones.", "threshold_shift_of_all_cells_V": {"mean": -0.004, "standard_error": 0.075, "cells": 128, "mean_from_the_stack_with_no_layer": 0.261}, "r2SCAN": {"vacuum_step_hafnia_less_silica_eV": -1.932, "slab_gap_eV": 1.872, "highest_filled_state_shares": {"O": 0.95, "Si": 0.01, "Hf": 0.03, "Ga": 0.0, "Mo": 0.0}, "lowest_empty_state_shares": {"O": 0.38, "Si": 0.0, "Hf": 0.04, "Ga": 0.0, "Mo": 0.58}, "threshold_shift_V": 0.306, "largest_force_left_eV_per_angstrom": 0.116, "dopants": {"Ga": {"effective_coordination_number": 4.01, "oxygen_bond_angstrom": 1.861, "share_of_its_oxygens_on_Si": 0.67, "share_of_its_oxygens_on_Hf": 0.13}, "Mo": {"effective_coordination_number": 4.46, "oxygen_bond_angstrom": 1.827, "share_of_its_oxygens_on_Si": 0.21, "share_of_its_oxygens_on_Hf": 0.42}}, "Si_O_Si_bridges": 39, "oxygens_on_one_Si": 18, "O_O_bonds": 0}, "structure_from_the_learned_potentials": {"cell_angstrom": [10.5, 10.5, 30.0], "elements": "O O O Si O Si Si Si O O O O O O Si O Si Si O O O O O O Si O Si O O Si Si Si O Si O O O Si Si O O O O O O O O Si O O O Si O Si O O O O O O Si O Si O Si O Si O Si O Si O O O O O O O Hf O O O O O O Hf Hf Hf O Hf O Hf O O Hf O O O O O O O O O O Hf O O Hf O O O O Hf O Hf Hf O O O O Hf O Hf O O Hf O O O Hf Hf O O Hf Hf Hf Hf O Hf Hf O O Hf O O Ga O O O O O O O Mo Ga Mo O Ga O O O Mo O O O O Mo Ga O", "tags": "10100011111111100111100011000101010111110011101110101110000000100111000011211211212212221111122212121121122211221111222221211221111121222221222111111111111111111111111111", "positions_angstrom": [[6.359, 7.307, 11.478], [4.009, 0.845, 5.908], [1.207, 3.174, 11.827], [4.506, 9.771, 6.023], [3.148, 3.468, 6.376], [2.521, 4.906, 6.972], [3.609, 5.078, 9.928], [8.852, 1.717, 9.982], [6.103, 10.254, 12.368], [9.92, 4.919, 11.033], [9.349, 3.297, 13.14], [8.247, 8.861, 15.48], [0.967, 7.73, 12.234], [3.567, 8.335, 11.933], [4.166, 2.905, 16.194], [4.399, 2.02, 8.268], [7.486, 9.611, 6.215], [3.859, 2.085, 9.863], [4.111, 1.523, 17.057], [2.515, 1.25, 10.327], [7.753, 0.661, 10.539], [7.993, 0.663, 6.073], [10.472, 0.589, 6.458], [8.596, 8.468, 5.8], [6.195, 0.457, 10.888], [7.671, 5.783, 9.878], [9.773, 7.464, 6.356], [3.448, 8.718, 5.312], [9.188, 4.302, 8.486], [1.279, 1.619, 11.362], [3.411, 1.947, 6.971], [8.724, 4.585, 9.991], [0.634, 7.739, 5.467], [0.024, 4.151, 12.346], [2.069, 1.305, 7.629], [0.304, 9.282, 16.165], [1.576, 0.803, 12.73], [9.877, 8.051, 12.041], [2.289, 7.601, 11.249], [8.188, 3.127, 10.45], [2.666, 6.396, 6.264], [0.243, 10.16, 8.853], [9.635, 8.283, 10.447], [3.367, 3.545, 10.294], [2.706, 6.069, 10.837], [9.349, 5.873, 6.283], [5.641, 9.793, 9.933], [9.256, 9.208, 16.665], [1.682, 8.18, 9.818], [8.902, 1.745, 8.352], [5.18, 1.693, 10.735], [9.834, 4.478, 6.997], [5.171, 5.271, 10.24], [9.111, 2.256, 14.357], [10.289, 1.412, 10.684], [1.863, 9.152, 7.152], [10.144, 7.732, 7.933], [6.03, 9.548, 5.442], [9.42, 3.087, 6.192], [0.948, 4.583, 7.146], [9.185, 1.55, 6.751], [3.348, 5.159, 8.329], [6.236, 6.463, 10.148], [7.209, 9.273, 7.777], [2.166, 7.961, 6.038], [5.772, 3.207, 16.008], [0.197, 8.558, 9.247], [8.123, 2.25, 18.668], [1.078, 0.036, 7.514], [4.611, 9.432, 7.621], [5.838, 8.989, 8.575], [5.655, 7.423, 8.964], [8.65, 6.477, 19.925], [3.01, 0.834, 20.703], [1.583, 4.342, 24.636], [0.444, 0.849, 20.922], [0.454, 9.449, 19.03], [4.022, 0.833, 24.686], [7.115, 3.566, 17.41], [9.011, 4.443, 17.695], [1.618, 2.595, 22.679], [2.411, 8.044, 17.13], [1.582, 0.842, 24.632], [6.834, 7.836, 24.636], [2.859, 10.054, 18.525], [5.459, 4.336, 23.162], [0.211, 4.338, 23.16], [8.128, 6.085, 24.26], [3.046, 2.68, 19.061], [6.779, 5.895, 20.493], [9.332, 7.888, 17.677], [9.69, 4.642, 19.555], [0.849, 4.327, 16.343], [4.024, 4.335, 24.686], [5.459, 0.834, 23.163], [9.272, 0.838, 24.688], [5.757, 10.025, 18.874], [1.62, 9.586, 22.678], [9.797, 6.759, 15.2], [9.275, 4.337, 24.686], [0.131, 2.727, 19.086], [8.147, 0.806, 20.708], [9.591, 2.59, 22.87], [0.946, 1.043, 17.37], [3.322, 6.08, 18.807], [8.126, 9.585, 24.262], [9.596, 9.59, 22.872], [4.343, 2.585, 22.873], [6.696, 9.677, 20.516], [2.968, 4.454, 20.764], [6.869, 6.087, 22.677], [9.594, 6.087, 22.867], [0.43, 7.88, 21.031], [4.265, 4.273, 19.166], [5.576, 4.309, 20.998], [9.557, 0.804, 19.302], [8.125, 2.587, 24.263], [4.344, 9.584, 22.87], [6.87, 9.581, 22.679], [6.834, 4.339, 24.633], [1.584, 7.836, 24.63], [4.347, 0.952, 18.962], [1.62, 6.084, 22.674], [6.982, 2.483, 20.519], [8.909, 6.806, 12.664], [4.344, 6.084, 22.87], [0.208, 0.84, 23.163], [6.29, 5.135, 18.617], [2.978, 7.985, 20.709], [0.498, 4.329, 21.065], [1.954, 9.656, 20.54], [1.766, 2.607, 20.568], [9.276, 7.835, 24.682], [5.623, 0.924, 21.027], [0.211, 7.836, 23.158], [5.462, 7.834, 23.163], [2.875, 6.084, 24.258], [2.874, 2.586, 24.261], [4.024, 7.834, 24.686], [2.061, 6.253, 20.568], [2.876, 9.583, 24.26], [6.868, 2.585, 22.68], [6.831, 0.835, 24.633], [10.307, 2.891, 16.902], [6.664, 8.338, 13.817], [5.686, 2.66, 18.896], [7.68, 9.929, 13.522], [2.542, 10.484, 15.447], [8.57, 2.924, 15.785], [2.522, 6.159, 15.307], [9.298, 9.256, 12.93], [8.115, 1.089, 13.988], [8.91, 10.496, 17.547], [0.698, 5.169, 13.344], [8.232, 7.147, 14.355], [0.78, 5.603, 15.05], [3.333, 6.498, 16.876], [8.596, 8.995, 20.002], [1.929, 1.532, 14.334], [3.768, 4.308, 17.074], [7.291, 5.835, 14.812], [6.034, 7.753, 20.901], [1.814, 10.018, 16.953], [3.18, 2.716, 14.909], [4.885, 6.965, 16.472], [0.145, 1.904, 14.98], [8.126, 4.185, 20.702], [9.859, 7.861, 19.423], [5.34, 8.456, 12.376], [0.526, 6.246, 19.14]]}, "structure_after_r2SCAN": {"cell_angstrom": [10.5, 10.5, 30.0], "elements": "O O O Si O Si Si Si O O O O O O Si O Si Si O O O O O O Si O Si O O Si Si Si O Si O O O Si Si O O O O O O O O Si O O O Si O Si O O O O O O Si O Si O Si O Si O Si O Si O O O O O O O Hf O O O O O O Hf Hf Hf O Hf O Hf O O Hf O O O O O O O O O O Hf O O Hf O O O O Hf O Hf Hf O O O O Hf O Hf O O Hf O O O Hf Hf O O Hf Hf Hf Hf O Hf Hf O O Hf O O Ga O O O O O O O Mo Ga Mo O Ga O O O Mo O O O O Mo Ga O", "tags": "10100011111111100111100011000101010111110011101110101110000000100111000011211211212212221111122212121121122211221111222221211221111121222221222111111111111111111111111111", "positions_angstrom": [[6.372, 7.369, 11.46], [4.009, 0.845, 5.908], [1.155, 3.247, 11.807], [4.506, 9.771, 6.023], [3.148, 3.468, 6.376], [2.521, 4.906, 6.972], [3.575, 5.098, 9.936], [8.841, 1.744, 9.974], [6.094, 10.294, 12.375], [9.92, 5.023, 10.969], [9.257, 3.503, 13.062], [8.135, 9.192, 15.355], [0.925, 7.764, 12.232], [3.544, 8.32, 11.921], [4.035, 3.264, 16.096], [4.399, 2.02, 8.268], [7.486, 9.611, 6.215], [3.851, 2.1, 9.856], [3.932, 1.904, 16.99], [2.492, 1.289, 10.324], [7.745, 0.691, 10.542], [7.993, 0.663, 6.073], [10.472, 0.589, 6.458], [8.596, 8.468, 5.8], [6.192, 0.477, 10.882], [7.624, 5.778, 9.864], [9.773, 7.464, 6.356], [3.448, 8.718, 5.312], [9.188, 4.302, 8.486], [1.252, 1.69, 11.338], [3.411, 1.947, 6.971], [8.709, 4.616, 9.972], [0.634, 7.739, 5.467], [-0.002, 4.275, 12.298], [2.069, 1.305, 7.629], [0.146, 9.73, 16.058], [1.54, 0.918, 12.736], [9.829, 8.061, 12.02], [2.25, 7.603, 11.244], [8.194, 3.159, 10.453], [2.666, 6.396, 6.264], [0.243, 10.16, 8.853], [9.604, 8.288, 10.429], [3.366, 3.559, 10.297], [2.629, 6.062, 10.831], [9.349, 5.873, 6.283], [5.648, 9.799, 9.938], [9.107, 9.609, 16.554], [1.663, 8.189, 9.817], [8.902, 1.745, 8.352], [5.164, 1.702, 10.736], [9.834, 4.478, 6.997], [5.117, 5.329, 10.304], [9.039, 2.478, 14.293], [10.276, 1.441, 10.669], [1.863, 9.152, 7.152], [10.144, 7.732, 7.933], [6.03, 9.548, 5.442], [9.42, 3.087, 6.192], [0.948, 4.583, 7.146], [9.185, 1.55, 6.751], [3.348, 5.159, 8.329], [6.214, 6.482, 10.161], [7.209, 9.273, 7.777], [2.166, 7.961, 6.038], [5.642, 3.524, 15.891], [0.182, 8.563, 9.24], [7.942, 2.72, 18.639], [1.078, 0.036, 7.514], [4.611, 9.432, 7.621], [5.838, 8.989, 8.575], [5.655, 7.423, 8.964], [8.387, 6.859, 19.78], [2.743, 1.228, 20.632], [1.294, 4.738, 24.53], [0.176, 1.235, 20.818], [0.232, 9.817, 18.939], [3.733, 1.229, 24.58], [6.958, 3.98, 17.274], [8.859, 4.827, 17.538], [1.33, 2.992, 22.574], [2.227, 8.421, 17.026], [1.293, 1.238, 24.527], [6.546, 8.233, 24.531], [2.674, 10.397, 18.484], [5.171, 4.732, 23.057], [-0.077, 4.735, 23.055], [7.839, 6.481, 24.155], [2.838, 3.054, 18.972], [6.536, 6.295, 20.384], [9.152, 8.283, 17.547], [9.407, 5.0, 19.448], [0.797, 4.75, 16.304], [3.736, 4.731, 24.581], [5.171, 1.23, 23.058], [8.984, 1.234, 24.583], [5.559, 10.416, 18.76], [1.332, 9.983, 22.573], [9.842, 7.15, 15.124], [8.987, 4.733, 24.58], [-0.052, 3.128, 18.976], [7.893, 1.186, 20.598], [9.302, 2.986, 22.765], [0.813, 1.433, 17.319], [3.053, 6.43, 18.701], [7.837, 9.981, 24.156], [9.307, 9.986, 22.767], [4.054, 2.981, 22.767], [6.464, 10.051, 20.408], [2.706, 4.827, 20.664], [6.581, 6.484, 22.572], [9.305, 6.484, 22.762], [0.138, 8.26, 20.938], [4.041, 4.644, 19.062], [5.311, 4.71, 20.886], [9.316, 1.214, 19.197], [7.836, 2.983, 24.158], [4.056, 9.98, 22.765], [6.582, 9.978, 22.574], [6.546, 4.735, 24.528], [1.295, 8.232, 24.524], [4.142, 1.329, 18.886], [1.332, 6.48, 22.568], [6.733, 2.882, 20.426], [8.875, 6.81, 12.668], [4.056, 6.481, 22.765], [-0.08, 1.237, 23.057], [6.104, 5.509, 18.511], [2.693, 8.345, 20.638], [0.229, 4.742, 20.955], [1.702, 10.041, 20.454], [1.534, 3.002, 20.462], [8.987, 8.231, 24.577], [5.363, 1.318, 20.913], [-0.077, 8.232, 23.052], [5.174, 8.23, 23.058], [2.587, 6.48, 24.153], [2.586, 2.983, 24.156], [3.736, 8.23, 24.581], [1.782, 6.611, 20.467], [2.587, 9.98, 24.155], [6.579, 2.982, 22.575], [6.543, 1.232, 24.528], [10.236, 3.301, 16.787], [6.626, 8.352, 13.794], [5.482, 3.046, 18.793], [7.659, 10.04, 13.555], [2.453, 10.836, 15.412], [8.474, 3.164, 15.699], [2.496, 6.548, 15.167], [9.204, 9.245, 12.904], [8.155, 1.228, 13.913], [8.722, 10.898, 17.429], [0.717, 5.254, 13.306], [8.199, 7.302, 14.325], [0.76, 5.951, 14.923], [3.184, 6.898, 16.788], [8.336, 9.364, 19.855], [1.857, 1.838, 14.246], [3.658, 4.673, 16.969], [7.398, 5.979, 14.993], [5.779, 8.145, 20.807], [1.661, 10.401, 16.886], [3.066, 3.061, 14.806], [4.751, 7.402, 16.502], [0.102, 2.255, 14.912], [7.868, 4.592, 20.651], [9.636, 8.235, 19.301], [5.318, 8.492, 12.34], [0.251, 6.628, 19.029]]}, "run_times": ["melt and quench of 2 cells with the learned potential PET-MAD, 64 runs (170 atoms): 2,516 to 6,238 s each on 4 vCPUs (AMD EPYC, Intel Xeon).", "r²SCAN relaxation, 128 runs (170 atoms): 104 to 777 s each on 16 vCPUs (AMD EPYC, Intel Xeon).", "HSE06 single point, 4 runs (170 atoms): 717 to 987 s each on 16 vCPUs (AMD EPYC, Intel Xeon)."]}